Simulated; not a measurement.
{"formula": "Mg3PdZn2", "space_group": "Cmmm", "property": "orbital make-up of the electronic states", "method": {"name": "r²SCAN, with Löwdin's projections of the states", "program": "our DFT code", "known_error": "In our tests on 61 crystals, our DFT code and VASP agreed within 0.05 eV on a centre and 1 point on a share nine times in ten, but another choice of orbitals often changes a share by 10 to 60% of itself, and typically moves a centre by 0.1 eV, or by 0.3 for an early metal's d and 0.7 for a metal's p."}, "notes": ["Our DFT code projects the states on free atoms' orbitals, made orthogonal by Löwdin's method, and our own script averages over energy, so counts and shares are approximate.", "A shell's centre is the mean energy of the middle 80% of its filled states, over all its element's atoms, and its marks are the means around their 10% and 90% points. Its count includes its share of the bonds, so a formally empty shell has one too.", "In our tests against measurement (in arXiv:1505.05245 and arXiv:2007.11150), r²SCAN put the d states of Zn and Cd 1.6 to 3.2 eV too high.", "Energies are from the Fermi level, and states are counted down to −12 eV, or −17 for Zn 3d. A shell may have gaps between its marks, so its centre is a mean and needn't be a level. Weight in a distant band can pull a mark far out, and the centre too.", "Densities of states are of both spins, and are converged to about 5%, except beside narrow peaks and in dips. Those at the Fermi level are averaged over about 0.1 eV, so beside a steep edge they take in its tail."], "caution": "Some of these results are doubtful; see the notes after them.", "values": {"filled_shells": {"Pd 4d": {"electrons_per_atom": 9.7, "centre_eV": -3.31, "lower_mark_eV": -4.2, "upper_mark_eV": -2.3}, "Zn 3d": {"electrons_per_atom": 10.0, "centre_eV": -7.71, "lower_mark_eV": -7.9, "upper_mark_eV": -7.5}}, "states_at_the_fermi_level_per_eV_per_atom": 0.28, "mean_states_per_eV_per_atom_in_ranges_from_the_fermi_level": {"−1.5 to 0 eV": 0.32, "−0.3 to 0 eV": 0.26, "0 to 0.3 eV": 0.28, "0 to 1.5 eV": 0.27}, "shares_at_the_fermi_level_percent": {"Pd 4d": 8, "the rest": 92}, "states_at_the_fermi_level_per_eV_per_atom_of_its_element": {"Pd 4d": 0.13, "Zn 3d": 0.004}}, "structure": {"cell": {"a": 4.514, "b": 13.558, "c": 3.266}, "sites": [["Mg", "2a", 0, 0, 0], ["Mg", "4i", 0, 0.3384, 0], ["Pd", "2c", 0.5, 0, 0.5], ["Zn", "4j", 0, 0.1668, 0.5]], "relaxed_in": "r²SCAN", "starting_structure": "a calculated one from the Alexandria database"}, "ground_state": {"method": "r²SCAN", "program": "our DFT code", "energy_above_hull_meV_per_atom": 54, "magnetic_order": "none"}, "notes_on_the_results": {"notes": ["Within 1.5 eV of the Fermi level the density of states, per eV and atom and averaged over about 0.1 eV, is highest (0.39) at −1.30 eV. Within 1.5 eV of the Fermi level it is lowest (0.24) at +1.35 eV.", "The rest of the states lies in shells that aren't named, such as most elements' outer s, or in no orbital, as between the atoms. At the Fermi level it is so large that the named shells are a poor description. Most metals' empty p shells aren't projected on, so their neighbours' counts and shares take in part of that weight."]}, "run_times": {"this_property": ["Our DFT code, r²SCAN single point with density of states (6 atoms, 704 k-points, 4,500-point k-mesh for the density of states): 16 s on 16 vCPUs (AMD EPYC)."]}}